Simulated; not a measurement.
{"formula": "V4ZnC2Sb", "space_group": "P-6m2", "property": "magnetic ordering temperature, exchange couplings and magnons", "method": {"name": "r²SCAN linear response, with a classical Monte Carlo", "program": "The DFT code and UppASD 6.0.2"}, "notes": ["The spins are turned slightly, with all the electrons free to relax, and the energy is mapped on E = −Σ J e·e over pairs of unit vectors, so a positive J favours parallel spins.", "The Curie–Weiss temperature is much rougher than an ordering temperature, and can have the wrong sign where couplings compete.", "A coupling's neighbours are the number of such pairs that an atom of its first site has, on average.", "An element's sites are numbered as they come in the structure.", "The values leave out spin–orbit coupling.", "The remaining notes are on the crystal's structure and ground state.", "r²SCAN can give a metal moments that are too large, or that the real one lacks, and can choose the wrong order."], "caution": "Some of these results are doubtful; see the notes after them.", "structure": {"cell": {"a": 3.045, "c": 12.72}, "sites": [["V", "2g", 0, 0, 0.3291], ["V", "2h", "1/3", "2/3", 0.166], ["Zn", "1a", 0, 0, 0], ["C", "2i", "2/3", "1/3", 0.2452], ["Sb", "1d", "1/3", "2/3", 0.5]], "relaxed_in": "r²SCAN", "starting_structure": "a calculated one from the Open Quantum Materials Database"}, "values": {"neel_temperature_K": 140, "mean_field_temperature_K": 251, "curie_weiss_temperature_K": 7.7, "model_keeps_the_order": true, "magnon_bandwidth_meV": 312, "fastest_magnon_speed_km_per_s": 63, "slowest_magnon_speed_km_per_s": 41, "mean_spins_with_what_they_induce_μB": {"V1": 0.88, "V2": 0.43}, "chief_couplings": [{"pair": "V1–V2", "distance_Å": 2.72, "neighbours": 1, "spins": "opposed", "J_meV": -4.2}, {"pair": "V1–V2", "distance_Å": 2.72, "neighbours": 2, "spins": "parallel", "J_meV": -1.8}, {"pair": "V1–V2", "distance_Å": 4.08, "neighbours": 3, "spins": "opposed", "J_meV": -7.2}, {"pair": "V1–V1", "distance_Å": 3.05, "neighbours": 4, "spins": "opposed", "J_meV": -4.3}, {"pair": "V1–V1", "distance_Å": 3.05, "neighbours": 2, "spins": "parallel", "J_meV": -2.7}, {"pair": "V1–V1", "distance_Å": 4.35, "neighbours": 1, "spins": "parallel", "J_meV": 37.2}, {"pair": "V2–V2", "distance_Å": 3.05, "neighbours": 2, "spins": "parallel", "J_meV": -1.0}, {"pair": "V2–V2", "distance_Å": 3.05, "neighbours": 4, "spins": "opposed", "J_meV": -0.7}, {"pair": "V2–V2", "distance_Å": 4.22, "neighbours": 1, "spins": "opposed", "J_meV": -7.4}]}, "ground_state": {"method": "r²SCAN", "program": "dft", "energy_above_hull_meV_per_atom": 123, "magnetic_order": "antiferromagnetic", "kind_of_order_is_decided_in_this_method": null}, "notes_on_the_results": {"notes": ["In this calculation it is a metal.", "All of one atom's couplings add up to: V1 +87.3, V2 +37.6 meV. In such a sum each counts as positive where it favours this order. The model fades them out between 12 and 24 Å, and each sum is of the faded ones, though the chief couplings are given whole. Pairs that the crystal's symmetry relates have different couplings in this order, which no Heisenberg model on a rigid lattice would give. The couplings are therefore averaged for all but the magnons, and then add up to: V1 +77.7, V2 +34.5 meV. In the model, parallel spins lie 37 meV per spin above this order, with the structure held.", "In the model this order is stable against every small turn, so no spiral, canting or other order lies lower.", "Moments this small change their size as they turn, which the model leaves out, so the temperatures may be wrong by a factor of two or more. Couplings that oppose this order cancel 37% of those that favour it. The Monte Carlo's figure is sensitive to errors in that share.", "The magnons are from linear spin-wave theory without anisotropy. The higher magnons would be broadened by the electrons' spin flips. The model holds these small moments at a fixed size, so its magnons may be far off.", "The response is on a k-mesh of 512 points, with a smearing of 0.1 eV.", "A metal's distant couplings converge slowly. In our test on 142 metals of up to 16 atoms, by the force theorem, a k-mesh 1.5 times as fine, with the couplings faded out by 36 Å, changed the mean-field temperature by a median 1%. It changed those stiffnesses and magnon speeds that we would give as values by a median 3%, and one in ten by over 14%, and it reversed the order's stability against small turns in 9 of the metals.", "The remaining notes are on the crystal's structure and ground state.", "Whether the kind of order is decided isn't given, since it didn't pass our checks."]}, "run_times": {"this_property": ["r²SCAN single point (16 atoms, 80 k-points, spin-polarised, light settings): 34 s on 4 vCPUs (Intel Xeon).", "r²SCAN single point with exchange couplings (16 atoms, 512 k-points, spin-polarised): 45 min on 16 vCPUs (Intel Xeon).", "UppASD, classical Heisenberg Monte Carlo temperature scan with the model's ground state and spin waves (8 spins and 9,120 couplings per cell, supercells of some thousands of spins): 10 min on 4 vCPUs (AMD EPYC).", "Together these used 13 vCPU-hours."]}}